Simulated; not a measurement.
{"formula": "BaMg3(CO3)4", "space_group": "R32", "property": "effective masses", "method": {"name": "r²SCAN without spin–orbit coupling or phonons, as the bare bands' conductivity masses, averaged over each edge's carriers at 300 K", "program": "The DFT code and BoltzTraP2 26.3.1"}, "notes": ["A carrier's mass is the harmonic mean over directions.", "The distance to the next band is the least at one k-point, among the states within 0.1 eV of the edge.", "A density-of-states mass gives the effective density of states at 300 K, and can lie under the conductivity mass where a band isn't parabolic.", "Values are capped at 50 mₑ. A heavier mass is only rough, and the interpolation's noise can make it far too light.", "Coordinates of k are in the reciprocal axes of the conventional cell.", "The remaining notes are on the crystal's structure and ground state.", "The gap in r²SCAN is typically 20 to 30% too narrow, by our tests."], "caution": "Some of these results are doubtful; see the notes after them.", "values": {"electron_mass_mₑ": 2.5, "electron_masses_by_direction_mₑ": {"in the ab plane": 2.1, "along c": 4.2}, "electron_density_of_states_mass_mₑ": 3.7, "effective_density_of_conduction_states_at_300_K_per_cm3": 1.8e+20, "conduction_bottom_at": "near k = (0, 0, 0.73)", "distance_to_the_next_conduction_band_eV": 0.1, "hole_mass_mₑ": 12, "hole_masses_by_direction_mₑ": {"in the ab plane": 8.7, "along c": "over 50"}, "hole_density_of_states_mass_mₑ": 8.9, "effective_density_of_valence_states_at_300_K_per_cm3": 6.7e+20, "valence_top_at": "Γ", "distance_to_the_next_valence_band_eV": 0.44}, "structure": {"cell": {"a": 9.638, "c": 8.129}, "sites": [["Ba", "3a", 0, 0, 0], ["Mg", "9d", 0.5488, 0, 0], ["C", "3b", 0, 0, 0.5], ["C", "9e", 0.4496, 0, 0.5], ["O", "9e", 0.5855, 0, 0.5], ["O", "9e", 0.8659, 0, 0.5], ["O", "18f", 0.0121, 0.2164, 0.2007]], "relaxed_in": "r²SCAN", "starting_structure": "a calculated one from the Alexandria database"}, "ground_state": {"method": "r²SCAN", "program": "dft", "energy_above_hull_meV_per_atom": 36, "magnetic_order": "none"}, "notes_on_the_results": {"notes": ["Holes, whose edge lies at Γ: 8.65 mₑ in the ab plane and 94 along c, with a harmonic mean of 12.4. Their density-of-states mass, with all bands and valleys, is 8.91 mₑ. At the edge's own wavevector, the next band lies 0.60 eV lower. Among the states within 0.1 eV of the edge, that vertical distance falls to about 0.44 eV."], "on_the_method": {"known_error": "We have no test on bands as narrow as its holes', whose masses depend strongly on the functional, and whose real carriers often hop as small polarons, while in our tests the electrons' masses of 12 semiconductors were 8% off HSE06's."}}, "run_times": {"this_property": ["r²SCAN single point with band energies, 3 runs (20 atoms, 54 k-points): from 7 s (bands at 1 k-point) to 18 s (bands at 40 k-points) on 4 vCPUs (AMD EPYC), summing to 36 s.", "r²SCAN single point with band energies, 3 runs (20 atoms, 54 k-points): from 36 s (bands at 204 k-points) to 52 s (bands at 320 k-points) on 16 vCPUs, summing to 2.1 min.", "BoltzTraP2, band interpolation and Boltzmann transport (20 atoms, 4 bands, 214 irreducible k-points): 4 s on 4 vCPUs (AMD EPYC).", "Together these used 37 vCPU-minutes."]}}